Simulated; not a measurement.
{"formula": "Y2MgIr2", "space_group": "C2/c", "property": "Bader charges", "method": {"name": "r²SCAN, with Bader's analysis of the density", "program": "our DFT code", "known_error": "In our tests on over 100 crystals, our DFT code's and VASP's mean charges of an element differed by 0.01 e in the median, and by about 0.3 e at most, in perchlorates, where our DFT code's match a calculation with all the electrons."}, "notes": ["A Bader charge is not an oxidation state: in a salt it's usually smaller, and in an alloy it also counts how the atoms share the space.", "Our own script averages the atoms' charges, and gives any maximum of the density on a bond between two like atoms of a non-metal or metalloid to those atoms.", "Electrons between the atoms, as in an electride, count as an atom's unless the density has a maximum there.", "The values leave out spin–orbit coupling."], "caution": "The crystal's structure or ground state is in some doubt; see the notes after the results.", "values": {"mean_charges_e": {"Y": 1.64, "Mg": 1.43, "Ir": -2.36}, "mean_basin_volumes_Å3": {"Y": 16.1, "Mg": 7.3, "Ir": 33.3}}, "structure": {"cell": {"a": 10.204, "b": 5.44, "c": 8.04, "beta": 107.92}, "sites": [["Y", "8f", 0.1456, 0.1538, 0.1469], ["Mg", "4e", 0, 0.6328, 0.25], ["Ir", "8f", 0.1401, 0.3444, 0.5156]], "relaxed_in": "r²SCAN", "starting_structure": "a calculated one from the Alexandria database"}, "ground_state": {"method": "r²SCAN", "program": "our DFT code", "energy_above_hull_meV_per_atom": 28, "magnetic_order": "none"}, "notes_on_the_results": {"notes": ["The remaining notes are on the crystal's structure and ground state.", "The crystal lies 28 meV per atom above another structure of this formula, one from Alexandria in space group Immm."]}, "run_times": {"this_property": ["Our DFT code, r²SCAN single point with Bader charges (10 atoms, 450 k-points): 14 s on 16 vCPUs (AMD EPYC)."]}}